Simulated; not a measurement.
{"formula": "Ba8AgAs5", "space_group": "I-4", "property": "band gap under pressure", "method": {"name": "r²SCAN+rVV10, from cells of slightly less and more volume with the shape and atoms relaxed, at 0 K", "program": "dft", "known_error": "In our tests of r²SCAN on nine mostly stiff crystals without moments, the gap's dE/d ln V was on average 1.0 eV from the measured one and its dE/dP 7 meV per GPa, though a soft crystal's error per GPa can be many times that."}, "notes": ["The remaining notes are on the crystal's structure and ground state.", "The gap in r²SCAN+rVV10 is typically 20 to 30% too narrow, by our tests."], "caution": "Some of these results are doubtful; see the notes after them.", "values": {"gap_slope_with_pressure_meV_per_GPa": -29.7, "gap_slope_with_log_volume_eV": 0.93, "least_direct_gap_slope_with_log_volume_eV": 0.84, "hydrostatic_bulk_modulus_GPa": 31.4}, "structure": {"cell": {"a": 9.985, "c": 9.905}, "sites": [["Ba", "8g", 0.0687, 0.1876, 0.3142], ["Ba", "8g", 0.0787, 0.3341, 0.9436], ["Ag", "2a", 0, 0, 0], ["As", "2c", 0, 0.5, 0.25], ["As", "8g", 0.1314, 0.254, 0.6269]], "relaxed_in": "r²SCAN+rVV10", "starting_structure": "a guess, made by putting other elements into another crystal's structure, and relaxing or resizing it with learned potentials"}, "ground_state": {"method": "r²SCAN+rVV10", "program": "dft", "energy_above_hull_meV_per_atom": 0, "band_gap_eV": 1.18, "magnetic_order": "none"}, "notes_on_the_results": {"notes": ["With 2% less and more volume (steps of 0.02 in ln V), and the shape and atoms relaxed, the pressure changes by +0.66 and −0.59 GPa, which is a bulk modulus of 31.4 GPa. Each 1% of volume changes a by 0.34% and c by 0.32%.", "The r²SCAN+rVV10 gap changes by −18 meV when squeezed and by +19 meV when stretched, so dE/d ln V is 0.93 eV and dE/dP is −29.7 meV per GPa.", "The least direct gap changes by −15 meV when squeezed and by +19 meV when stretched, so its dE/d ln V is 0.84 eV and its dE/dP is −26.6 meV per GPa.", "A slope of under 1 eV in the volume is within the method's error, so even its sign is unsure."]}, "run_times": {"this_property": ["r²SCAN+rVV10 relaxation in a fixed cell, 5 runs (14 atoms, 96 k-points): from 14 s (1 step) to 29 s (3 steps) on 16 vCPUs (AMD EPYC), summing to 92 s.", "r²SCAN+rVV10 single point with band energies (14 atoms, 3×3×3 k-mesh, bands at 35 k-points): 16 s on 16 vCPUs (AMD EPYC).", "r²SCAN+rVV10 single point with band energies, 2 runs (14 atoms, 3×3×3 k-mesh, bands at 11 k-points): 12 s each on 4 vCPUs (AMD EPYC).", "Together these used 30 vCPU-minutes."]}}